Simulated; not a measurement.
{"formula": "MgMoF5", "space_group": "P2_1/c", "property": "Bader charges", "method": {"name": "r²SCAN+U (U = 2.7 eV on Mo), with Bader's analysis of the density", "program": "our DFT code", "known_error": "In our tests on over 100 crystals, our DFT code's and VASP's mean charges of an element differed by 0.01 e in the median, and by about 0.3 e at most, in perchlorates, where our DFT code's match a calculation with all the electrons."}, "notes": ["Sites are numbered by element in the order of the structure's list, and are given only where an element's atoms differ by 0.05 e or more.", "A Bader charge is not an oxidation state: in a salt it's usually smaller, and in an alloy it also counts how the atoms share the space.", "Our own script averages the atoms' charges, and gives any maximum of the density on a bond between two like atoms of a non-metal or metalloid to those atoms.", "The remaining notes are on the crystal's structure and ground state.", "The gap in r²SCAN+U may be too narrow, but a U on Mo or W can also open a gap in a crystal that is really a metal.", "r²SCAN+U can choose the wrong magnetic order, or give one to a crystal that really has none."], "caution": "The crystal's structure or ground state is in some doubt; see the notes after the results.", "structure": {"cell": {"a": 5.073, "b": 10.119, "c": 7.653, "beta": 108.72}, "sites": [["Mg", "4e", -0.0239, -0.0078, 0.2845], ["Mo", "4e", 0.3959, 0.2407, 0.1319], ["F", "4e", 0.073, 0.1139, 0.1179], ["F", "4e", 0.1438, 0.1019, 0.5101], ["F", "4e", 0.2623, 0.6394, 0.8284], ["F", "4e", 0.3662, 0.586, 0.2499], ["F", "4e", 0.3492, 0.166, 0.8672]], "relaxed_in": "r²SCAN+U (U = 2.7 eV on Mo)", "starting_structure": "a calculated one from the Alexandria database"}, "values": {"mean_charges_e": {"Mg": 1.81, "Mo": 2.21, "F": -0.8}, "charges_of_unlike_sites_e": {"F1": -0.81, "F2": -0.83, "F3": -0.81, "F4": -0.79, "F5": -0.78}, "mean_basin_volumes_Å3": {"Mg": 4.8, "Mo": 13.1, "F": 15.0}}, "ground_state": {"method": "r²SCAN+U", "program": "our DFT code", "energy_above_hull_meV_per_atom": 75, "magnetic_order": "ferromagnetic", "kind_of_order_is_decided_in_this_method": false}, "notes_on_the_results": {"notes": ["The remaining notes are on the crystal's structure and ground state.", "Another structure of this formula, one from the Materials Project in space group C2/c, lies 5 meV per atom below the crystal.", "The magnetic order is undecided, since the lowest states are too close to rank with confidence.", "The gap depends on the order: in r²SCAN+U and on the same k-points, another state, with opposed spins and no net moment, has a gap that is 0.08 eV wider."]}, "run_times": {"this_property": ["Our DFT code, r²SCAN+U single point with Bader charges (28 atoms, 144 k-points, spin-polarised): 49 s on 16 vCPUs (AMD EPYC)."]}}